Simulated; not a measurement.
{"formula": "SrGaSbO", "space_group": "P6_3mc", "property": "electric field gradients and quadrupole couplings", "method": {"name": "r²SCAN", "program": "dft", "known_error": "In our tests on 74 crystals, 83 quadrupole couplings of various elements lay typically 10% from the measured ones, and within 25% four times in five, though small ones can be far off."}, "notes": ["The gradients are for atoms at rest. Vzz is the tensor's principal value of largest size. A coupling is the size of eQVzz/h, for the isotope's tabulated quadrupole moment Q (Stone, IAEA, INDC(NDS)-0833, 2021).", "Spin–orbit coupling is left out, which can move the gradients at and beside Sb. In our tests it moved some heavy elements' by next to nothing, and Bi's in Bi₂Se₃ by over half.", "The remaining notes are on the crystal's structure and ground state.", "The gap in r²SCAN is typically 20 to 30% too narrow, by our tests.", "With spin–orbit coupling a gap in r²SCAN is usually too narrow, so it needn't be nearer the real one than the gap without."], "caution": "The crystal's structure or ground state is in some doubt; see the notes after the results.", "structure": {"cell": {"a": 4.216, "c": 12.336}, "sites": [["Sr", "2b", "1/3", "2/3", 0], ["Ga", "2a", 0, 0, 0.2012], ["Sb", "2b", "1/3", "2/3", 0.2857], ["O", "2a", 0, 0, 0.0501]], "relaxed_in": "r²SCAN", "starting_structure": "a guess, made by putting other elements into another crystal's structure, and relaxing or resizing it with learned potentials"}, "values": {"sites": {"Sr": {"Vzz_1e21_V_per_m2": 7.95, "asymmetry": 0.0, "isotope": "87Sr", "quadrupole_coupling_size_MHz": 58.7, "highest_NQR_line_MHz": 9.78}, "Ga": {"Vzz_1e21_V_per_m2": -4.04, "asymmetry": 0.0, "isotope": "69Ga", "quadrupole_coupling_size_MHz": 16.7, "highest_NQR_line_MHz": 8.36}, "Sb": {"Vzz_1e21_V_per_m2": -13.4, "asymmetry": 0.0, "Vzz_axis": "along c", "isotope": "121Sb", "quadrupole_coupling_size_MHz": 176, "highest_NQR_line_MHz": 52.9}, "O": {"Vzz_1e21_V_per_m2": 6.14, "asymmetry": 0.0, "isotope": "17O", "quadrupole_coupling_size_MHz": 3.8, "highest_NQR_line_MHz": 1.14}}}, "ground_state": {"method": "r²SCAN", "program": "dft", "energy_above_hull_meV_per_atom": 7, "magnetic_order": "none"}, "notes_on_the_results": {"notes": ["By Löwdin's projections, Sb's p orbital along the axis of Vzz holds 1.37 electrons, and the two across it 1.14 each on average. These counts move charge from anions to cations, so they compare only between sites with like neighbours, and to about 0.03 electron. In our tests such counts followed large changes of a gradient, but not always those of about 10%.", "The remaining notes are on the crystal's structure and ground state.", "The crystal lies 7 meV per atom above another structure of this formula, one from our own calculations in space group R3m."]}, "run_times": {"this_property": ["r²SCAN single point with electric field gradients (8 atoms, 243 k-points): 9 s on 4 vCPUs (AMD EPYC).", "r²SCAN single point (8 atoms, 243 k-points): 12 s on 4 vCPUs (AMD EPYC).", "Together these used 84 vCPU-seconds."]}}